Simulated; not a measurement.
{"formula": "Na2Ti2Sb2O", "space_group": "I4/mmm", "property": "orbital make-up of the electronic states", "method": {"name": "r²SCAN, with Löwdin's projections of the states", "program": "our DFT code", "known_error": "In our tests on 61 crystals, our DFT code and VASP agreed within 0.05 eV on a centre and 1 point on a share nine times in ten, but another choice of orbitals often changes a share by 10 to 60% of itself, and typically moves a centre by 0.1 eV, or by 0.3 for an early metal's d and 0.7 for a metal's p."}, "notes": ["Our DFT code projects the states on free atoms' orbitals, made orthogonal by Löwdin's method, and our own script averages over energy, so counts and shares are approximate.", "A shell's centre is the mean energy of the middle 80% of its filled states, over all its element's atoms, and its marks are the means around their 10% and 90% points. Its count includes its share of the bonds, so a formally empty shell has one too.", "What a shell has below the lowest energy that is counted, as in the 2s bands of N, O and F, is left out, so its count can be short.", "Energies are from the Fermi level, and states are counted down to −12 eV, or −17 for Sb 5s. A shell may have gaps between its marks, so its centre is a mean and needn't be a level. Weight in a distant band can pull a mark far out, and the centre too.", "Densities of states are of both spins, and are converged to about 5%, except beside narrow peaks and in dips. Those at the Fermi level are averaged over about 0.1 eV, so beside a steep edge they take in its tail.", "The rest of the states lies in shells that aren't named, such as most elements' outer s, or in no orbital, as between the atoms. Most metals' empty p shells aren't projected on, so their neighbours' counts and shares take in part of that weight.", "These states are calculated without spin–orbit coupling, which would split Sb 5p.", "The remaining notes are on the crystal's structure and ground state.", "r²SCAN can give a metal moments that are too large, or that the real one lacks, and can choose the wrong order."], "caution": "The crystal's structure or ground state is in some doubt; see the notes after the results.", "values": {"filled_shells": {"Ti 3d": {"electrons_per_atom": 2.7, "centre_eV": -2.41, "lower_mark_eV": -6.7, "upper_mark_eV": -0.5}, "Sb 5s": {"electrons_per_atom": 1.7, "centre_eV": -9.52, "lower_mark_eV": -10.1, "upper_mark_eV": -6.9}, "Sb 5p": {"electrons_per_atom": 4.2, "centre_eV": -2.52, "lower_mark_eV": -4.1, "upper_mark_eV": -1.1}, "O 2p": {"electrons_per_atom": 5.0, "centre_eV": -6.11, "lower_mark_eV": -7.1, "upper_mark_eV": -4.6}}, "states_at_the_fermi_level_per_eV_per_atom": 0.049, "mean_states_per_eV_per_atom_in_ranges_from_the_fermi_level": {"−1.5 to 0 eV": 0.37, "−0.3 to 0 eV": null, "0 to 0.3 eV": 0.2, "0 to 1.5 eV": 0.67}, "shares_at_the_fermi_level_percent": {"Ti 3d": 61, "Sb 5p": 29, "O 2p": 2, "Sb 5s": 1, "the rest": 7}, "states_at_the_fermi_level_per_eV_per_atom_of_its_element": {"Ti 3d": 0.1, "Sb 5s": 0.002, "Sb 5p": 0.049, "O 2p": 0.006}}, "structure": {"cell": {"a": 4.163, "c": 16.538}, "sites": [["Na", "4e", 0, 0, 0.1811], ["Ti", "4c", 0, 0.5, 0], ["Sb", "4e", 0, 0, 0.3786], ["O", "2a", 0, 0, 0]], "relaxed_in": "r²SCAN", "starting_structure": "a measured one from the Crystallography Open Database"}, "ground_state": {"method": "r²SCAN", "program": "our DFT code", "energy_above_hull_meV_per_atom": 0, "magnetic_order": "antiferromagnetic"}, "notes_on_the_results": {"notes": ["No value is given for the mean density of states from −0.3 to 0 eV, since the k-mesh may be too coarse for it.", "Within 1.5 eV of the Fermi level the density of states, per eV and atom and averaged over about 0.1 eV, is highest (1.15) at +1.40 eV. Within 1.5 eV of the Fermi level it is lowest (0.035) at −0.10 eV.", "The remaining notes are on the crystal's structure and ground state.", "In its magnetic order, a distortion strains the crystal by up to 0.9% and shifts atoms by up to 0.06 Å, which is averaged out in the structure that is given. Before that averaging, half of Ti has 2 O at 2.05 and 2.08 Å and half has 2 O at 2.10 Å.", "The ground state's bands, in r²SCAN, touch or overlap only slightly, and that functional can close a real gap.", "The search for the ground state also went on from the structure and moments of another calculation of this crystal, which had ended lower than its usual starts, and whose times aren't counted here. That calculation began from its own structure, in space group I4/mmm, which may have been a measured one."]}, "run_times": {"this_property": ["Our DFT code, r²SCAN single point with density of states (14 atoms, 405 k-points, 2,048-point k-mesh for the density of states, spin-polarised): 14 min on 16 vCPUs (Intel Xeon)."]}}